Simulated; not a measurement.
{"formula": "PdPt7Bi2P2", "space_group": "I4/mmm", "property": "optical response and colour of a metal", "method": {"name": "r²SCAN", "program": "dft", "known_error": "In our tests on 21 metals, its reflectance near 633 nm missed the measured one by 4 percentage points in the median, but by 19 to 28 in copper, TiN and AuAl₂, and in an earlier test by 38 in VN."}, "notes": ["The spectrum is that of independent particles, without local fields or spin–orbit coupling. The free electrons' damping isn't calculated, but taken as 0.1 eV. The transitions between bands are smeared by 0.1 eV, and their lifetimes, which would smooth peaks and dips, are left out.", "A reflectance is a flat surface's at normal incidence, and the colour is that of its mirror reflection in daylight. They and ε are means over polarisations. The film is free-standing and has that mean ε, and the sunlight is AM1.5G. The sphere is far smaller than the wavelength, and a value for a range is a mean over photon energy.", "The lowest plasmon is taken as the first energy at which ε₁ rises through zero with an ε₂ under 2, or under 5 if that zero is sharp. The strongest peak of energy loss can lie far higher. Over 8 eV ε₁ often grazes zero, so the plasmon can be many eV wide, and another zero could have counted. Its energy hasn't been tested against measurement."], "values": {"unscreened_plasma_energy_of_free_electrons_eV": 4.24, "least_unscreened_plasma_energy_over_polarisations_eV": 2.82, "polarisation_of_plasmon_and_onset": "across c", "lowest_plasmon_eV": 15.23, "interband_onset_eV": null, "reflectance_percent": {"450 nm": 57, "550 nm": 60, "633 nm": 64, "650 nm": 65}, "permittivity_at_633_nm": {"ε1": -9.3, "ε2": 19}, "interband_ε2": {"0.5 eV": 104, "0.75 eV": 53, "1 eV": 43, "1.25 eV": 45, "1.5 eV": 33, "2 eV": 18, "3 eV": 13, "5 eV": 5.8}, "plasmonic_quality_−ε1/ε2_at_633_nm": 0.5, "colour_CIELAB": {"L*": 82, "a*": 2, "b*": 2, "C*": 3}, "sunlight_absorbed_by_an_opaque_piece_percent": 33, "daylight_through_a_10_nm_film_percent": 23, "width_of_hyperbolic_range_eV": 0.0, "absorption_of_a_small_sphere_in_water_um2_per_um3": {"400 to 700 nm": 15, "700 to 1350 nm": 3.5}, "mean_interband_ε2_from_800_to_2500_nm": 50}, "structure": {"cell": {"a": 3.927, "c": 29.247}, "sites": [["Pd", "2a", 0, 0, 0], ["Pt", "2b", 0, 0, 0.5], ["Pt", "4e", 0, 0, 0.3074], ["Pt", "8g", 0, 0.5, 0.0707], ["Bi", "4e", 0, 0, 0.21], ["P", "4e", 0, 0, 0.3853]], "relaxed_in": "r²SCAN", "starting_structure": "a calculated one from the Alexandria database"}, "ground_state": {"method": "r²SCAN", "program": "dft", "energy_above_hull_meV_per_atom": 24, "magnetic_order": "none"}, "notes_on_the_results": {"notes": ["The free electrons' plasma energy is 4.24 eV (4.8 across c and 2.8 along c). The plasmon is given for light polarised across c, where the crystal conducts best. That polarisation's ε₁ first rises through zero at 7.21 eV, but with an ε₂ of 3.3 that is too damped to count as a plasmon. With such a loss a zero counts only if its width is under a fifth of its energy, and this one's width is 4.74 eV. The lowest zero that is sharp, or has little loss, is the plasmon at 15.23 eV.", "For light polarised across c, the ε₂ of the transitions between bands is already over 1 at 0.3 eV, the lowest energy that is looked at, so no onset is given. A clear window, in which it stays under 1 just above the plasmon, is looked for only where the plasmon lies under 5 eV.", "At 633 nm, by axis, ε is −14 + 18i across c and −0.66 + 20i along c. Depending on the polarisation, it reflects 70% across c and 54% along c, a contrast of 15 points by the unrounded values.", "The absorption of a small sphere of it in water has no strong, clear peak between 0.5 and 5 eV, but rises to 93 μm² per μm³ by 5 eV. The sphere's plasmon needs ε₁ near −3.5 and a small ε₂.", "From 2.22 eV to 3.12 eV, ε₁ is negative for one polarisation and positive for another, and that is the widest of several such stretches. But to count as hyperbolic it has to be larger in size than ε₂ in both, and no such range is 0.05 eV wide. Within that stretch it comes nearest at 2.92 eV, where ε is −8.9 + 13i across c and 2.7 + 15i along c."]}, "run_times": {"this_property": ["r²SCAN single point with independent-particle optics (12 atoms, 256 k-points, 128-point k-mesh for the optics, 201 bands, k·p interpolation between the k-points): 2.2 min on 4 vCPUs (AMD EPYC)."]}}